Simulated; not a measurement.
{"formula": "Li2MnInS4", "space_group": "P2/m", "property": "plasma frequency and Fermi velocity", "method": {"name": "r²SCAN", "program": "The DFT code and BoltzTraP2 26.3.1", "known_error": "In our tests on 28 metals, its plasma frequencies missed the measured ones by 13% in the median and were mostly too high, most of all in the magnets Fe and FeSn, at 1.7 and 2.6 times the measured."}, "notes": ["BoltzTraP2 interpolated the bands from 410 irreducible k-points. The sums over the Fermi surface are at 300 K, without spin–orbit coupling. The plasma frequency is Drude's, unscreened. All electrons are taken to have one mean free path λ, which isn't calculated. Correlations that make electrons heavier are left out.", "These are the figures of the magnetic order that is given, and can change much with that order.", "The remaining notes are on the crystal's structure and ground state.", "Without a U, r²SCAN can turn an insulating sulfide or selenide with moments into a metal, as r²SCAN did GaV₄S₈ in our tests, though most such metals had no gap in HSE06 either.", "r²SCAN can give a metal moments that are too large, or that the real one lacks, and can choose the wrong order."], "values": {"plasma_frequency_eV": 1.9, "rms_fermi_velocity_1e5_m_per_s": 3.32, "resistivity_times_mean_free_path_1e-16_ohm_m2": 47.2, "lowest_plasma_frequency_eV": 1.44, "highest_plasma_frequency_eV": 2.18, "resistivity_times_mean_free_path_along_best_axis_1e-16_ohm_m2": 37.0, "resistivity_times_mean_free_path_along_worst_axis_1e-16_ohm_m2": 78.0, "spin_polarisation_of_current_percent": 100}, "structure": {"cell": {"a": 6.314, "b": 3.662, "c": 6.438, "beta": 108.99}, "sites": [["Li", "1a", 0, 0, 0], ["Li", "1e", 0.5, 0.5, 0], ["Mn", "1f", 0, 0.5, 0.5], ["In", "1g", 0.5, 0, 0.5], ["S", "2m", 0.2356, 0, 0.7356], ["S", "2n", 0.2374, 0.5, 0.2634]], "relaxed_in": "r²SCAN", "starting_structure": "a calculated one from the Alexandria database"}, "ground_state": {"method": "r²SCAN", "program": "dft", "energy_above_hull_meV_per_atom": 55, "magnetic_order": "ferromagnetic"}, "notes_on_the_results": {"notes": ["The plasma frequency is 2.18 eV along b, 2.02 at 14° from the normal to the bc plane and 1.44 at 14° from c, with a root mean square of 1.90.", "The resistivity times λ is 37.0 × 10⁻¹⁶ Ω m² along b, 42.2 at 13° from the normal to the bc plane and 78.0 at 13° from c, with a harmonic mean of 47.2.", "The mean plasma frequency is 1.90 eV for the majority spin and 0.00 eV for the minority spin, which add in squares. In these sums the two spins have 0.22 and 0.00 states per eV and atom. With one relaxation time, the current's spin polarisation is 100%, in favour of the majority spin."]}, "run_times": {"this_property": ["r²SCAN single point with band energies, 3 runs (8 atoms, 686 k-points, spin-polarised): from 19 s (bands at 144 k-points) to 27 s (bands at 320 k-points) on 16 vCPUs (Intel Xeon), summing to 73 s.", "BoltzTraP2, band interpolation and Boltzmann transport, 2 runs (8 atoms, 2 bands): 3 s (410 irreducible k-points) and 4 s (144 irreducible k-points) on 4 vCPUs (AMD EPYC).", "Together these used 20 vCPU-minutes."]}}